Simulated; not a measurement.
{"formula": "Ba2Ga3Ge", "space_group": "Fmmm", "property": "plasma frequency and Fermi velocity", "method": {"name": "r²SCAN", "program": "The DFT code and BoltzTraP2 26.3.1", "known_error": "In our tests on 28 metals, its plasma frequencies missed the measured ones by 13% in the median and were mostly too high, most of all in the magnets Fe and FeSn, at 1.7 and 2.6 times the measured."}, "notes": ["BoltzTraP2 interpolated the bands from 280 irreducible k-points. The sums over the Fermi surface are at 300 K, without spin–orbit coupling. The plasma frequency is Drude's, unscreened. All electrons are taken to have one mean free path λ, which isn't calculated. Correlations that make electrons heavier are left out."], "values": {"plasma_frequency_eV": 1.58, "rms_fermi_velocity_1e5_m_per_s": 2.97, "resistivity_times_mean_free_path_1e-16_ohm_m2": 63.7, "lowest_plasma_frequency_eV": 1.18, "highest_plasma_frequency_eV": 1.8, "resistivity_times_mean_free_path_along_best_axis_1e-16_ohm_m2": 52.5, "resistivity_times_mean_free_path_along_worst_axis_1e-16_ohm_m2": 106}, "structure": {"cell": {"a": 8.754, "b": 10.258, "c": 15.136}, "sites": [["Ba", "8f", 0.25, 0.25, 0.25], ["Ba", "8h", 0, 0.24, 0], ["Ga", "8i", 0, 0, 0.3347], ["Ga", "16n", 0.2467, 0, 0.4171], ["Ge", "8i", 0, 0, 0.1674]], "relaxed_in": "r²SCAN", "starting_structure": "a calculated one from the Open Quantum Materials Database"}, "ground_state": {"method": "r²SCAN", "program": "dft", "energy_above_hull_meV_per_atom": 0, "magnetic_order": "none"}, "notes_on_the_results": {"notes": ["The plasma frequency is 1.80 eV along a, 1.68 along c and 1.18 along b, with a root mean square of 1.58. On their own k-mesh, these sums have 0.31 states per eV and atom at the Fermi level.", "The resistivity times λ is 52.5 × 10⁻¹⁶ Ω m² along a, 53.8 along c and 106 along b, with a harmonic mean of 63.7."]}, "run_times": {"this_property": ["r²SCAN single point with band energies, 5 runs (12 atoms, 147 k-points): from 11 s (bands at 50 k-points) to 40 s (bands at 320 k-points) on 16 vCPUs (AMD EPYC), summing to 2.1 min.", "BoltzTraP2, band interpolation and Boltzmann transport, 3 runs (12 atoms, 7 bands): from 3 s (50 irreducible k-points) to 3 s (280 irreducible k-points) on 4 vCPUs (Intel Xeon), summing to 9 s.", "Together these used 34 vCPU-minutes."]}}